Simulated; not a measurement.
{"formula": "Zr(SO4)2·4H2O", "space_group": "Fddd", "property": "relaxed structure and formation energy", "method": {"name": "r²SCAN+rVV10", "program": "dft", "known_error": "On layered crystals in our tests, it missed measured formation enthalpies by 0.08 eV per atom and volumes by 1.9% on average. Its competing phases and elements may have used any of our builds. Put on one zero, their energies agreed within 0.13 meV per atom in nine of ten, but about one magnetic run in fifty ended in another state."}, "notes": ["A learned potential took the relaxation's first steps, and DFT finished it. No distortion of lower symmetry was looked for, except any that an order of spins or orbitals brings, so the crystal may be unstable against one.", "The hull is built from a list of measured and predicted phases of these elements, in the same method. Most of those were relaxed by a learned potential and then loosely by DFT, which in a few left the potential's cell as it was.", "In our tests the cohesive energies of 22 transition metals missed by 0.4 eV per atom on average, and a compound carries its elements' errors in proportion.", "The formation energy leaves out zero-point energy, which matters with so much hydrogen.", "A label such as H1 counts that element's sites, in the structure's order.", "Our list of phases has no other structure of this formula, so none was compared.", "The gap in r²SCAN+rVV10 is typically 20 to 30% too narrow, by our tests."], "values": {"formation_energy_eV_per_atom": -1.593, "energy_above_hull_meV_per_atom": 0, "cohesive_energy_eV_per_atom": 4.42, "band_gap_eV": 4.56, "gap_is_direct": false, "least_direct_gap_eV": 4.58, "density_g_per_cm3": 2.89, "volume_Å3_per_atom": 8.87, "magnetic_order": "none", "dimensions_of_bonding": 2, "is_polar": false, "nearest_neighbours_Å": {"H–O": 0.98, "S–O": 1.47, "Zr–O": 2.18}, "neighbours": {"Zr": "8 O (4 at 2.18 and 4 at 2.19 Å) [ZrO₈ square antiprism]", "H1": "1 O at 0.98 Å, facing 1 O at 1.77 Å (O–H···O 158°)", "H2": "1 O at 0.99 Å, facing 1 O at 1.66 Å (O–H···O 170°)", "S": "4 O (2 at 1.47 and 2 at 1.48 Å)", "O1": "2 H at 0.98 and 0.99 Å (107° apart) and 1 Zr at 2.18 Å", "O2": "1 S at 1.47 Å", "O3": "1 S at 1.48 Å and 1 Zr at 2.19 Å (S–O–Zr 148°)"}, "lowest_mixture_of_other_formulas": [{"formula": "(H3O)4(SO4)2·9H2O", "space_group": "Cm", "share_of_atoms": 0.615, "formation_energy_eV_per_atom": -1.133, "structure_is_from": "the Materials Project"}, {"formula": "Zr(SO4)2", "space_group": "Pnma", "share_of_atoms": 0.351, "formation_energy_eV_per_atom": -2.099, "structure_is_from": "the Materials Project"}, {"formula": "ZrO2", "space_group": "P2_1/c", "share_of_atoms": 0.035, "formation_energy_eV_per_atom": -3.802, "structure_is_from": "the Materials Project"}], "energy_above_that_mixture_meV_per_atom": -28}, "measured": ["Measured: density 2.8 g/cm³ (orthorhombic, X-ray).", "Measured: density 2.83 g/cm³ (zircosulfate, orthorhombic, synthetic).", "Measured: formation enthalpy -825.6 kcal/mol for Zr(SO4)2(H2O)4 (single crystal, 298.15 K)."], "structure": {"origin_choice": 2, "cell": {"a": 5.407, "b": 11.694, "c": 25.825}, "sites": [["Zr", "8a", 0.125, 0.125, 0.125], ["H", "32h", 0.064, 0.0036, 0.3079], ["H", "32h", 0.1174, 0.3553, 0.2746], ["S", "16g", 0.125, 0.125, 0.4314], ["O", "32h", 0.0958, 0.3192, 0.3089], ["O", "32h", 0.0965, 0.3569, 0.7133], ["O", "32h", 0.0966, 0.0238, 0.8528]], "relaxed_in": "r²SCAN+rVV10", "before_relaxation": {"source": "a guess, made by putting other elements into another crystal's structure, and relaxing or resizing it with learned potentials", "space_group": "Fddd", "origin_choice": 2, "cell": {"a": 5.598, "b": 11.576, "c": 25.971}, "sites": [["Zr", "8a", 0.125, 0.125, 0.125], ["H", "32h", 0.065, 0.0022, 0.3079], ["H", "32h", 0.1147, 0.3564, 0.2744], ["S", "16g", 0.125, 0.125, 0.431], ["O", "32h", 0.0883, 0.3182, 0.3079], ["O", "32h", 0.0882, 0.3543, 0.7124], ["O", "32h", 0.0926, 0.0232, 0.8534]]}}, "notes_on_the_results": {"notes": ["Through its 8 O, Zr shares corners with 4 S. Through its 4 O, S shares corners with 2 Zr.", "The strongest bonds, judged by their lengths, form layers, and the shortest contact between those is H–O at 1.66 Å. Between atoms other than H it is O–O at 2.63 Å.", "The formation energy is relative to ω-Zr (lower in r²SCAN+rVV10 than its usual form), H₂ molecules, orthorhombic S₈ and O₂ molecules.", "The relaxed crystal is itself among the listed phases, one built by analogy with a form of HfH₈S₂O₁₂.", "No moments survive from a start with parallel spins.", "The band gap is indirect, from a point near k = (0.27, 1, 1) to the zone-boundary point k = (0, 1, 0). The least direct gap lies at the zone-boundary point k = (0, 1, 0). Here k is in the reciprocal axes of the conventional cell."]}, "run_times": {"relaxation_and_ground_state": ["The learned potential PET-MAD, first guess at the structure, which DFT may not use (46 atoms): 17 s on 4 vCPUs (AMD EPYC).", "r²SCAN+rVV10 single point (46 atoms, 20 k-points, spin-polarised): 5 s on 16 vCPUs (AMD EPYC).", "r²SCAN+rVV10 relaxation, 2 runs (46 atoms): 9 s (20 k-points, 10 steps) and 18 s (120 k-points, 2 steps) on 16 vCPUs.", "r²SCAN+rVV10 single point with band energies, 3 runs (46 atoms, 20 k-points): from 5 s (bands at 18 k-points) to 14 s (bands at 42 k-points) on 16 vCPUs, summing to 24 s.", "Together these used 16 vCPU-minutes."]}}